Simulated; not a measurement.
{"formula": "CsAlThTe4", "space_group": "P2_1/m", "property": "electric field gradients and quadrupole couplings", "method": {"name": "r²SCAN+rVV10", "program": "dft", "known_error": "In our tests on 74 crystals, 83 quadrupole couplings of various elements lay typically 10% from the measured ones, and within 25% four times in five, though small ones can be far off."}, "notes": ["The gradients are for atoms at rest. Vzz is the tensor's principal value of largest size. A coupling is the size of eQVzz/h, for the isotope's tabulated quadrupole moment Q (Stone, IAEA, INDC(NDS)-0833, 2021). A site's number counts its element's sites in the structure's order.", "Spin–orbit coupling is left out, which can move the gradients at and beside Th and Te. In our tests it moved some heavy elements' by next to nothing, and Bi's in Bi₂Se₃ by over half.", "We haven't compared a gradient at Th with measurement, so the known error doesn't cover it.", "The remaining notes are on the crystal's structure and ground state.", "The gap in r²SCAN+rVV10 is typically 20 to 30% too narrow, by our tests.", "With spin–orbit coupling a gap in r²SCAN+rVV10 is usually too narrow, so it needn't be nearer the real one than the gap without."], "caution": "Some of these results are doubtful; see the notes after them.", "values": {"sites": {"Cs": {"Vzz_1e21_V_per_m2": 3.38, "asymmetry": 0.42, "isotope": "133Cs", "quadrupole_coupling_size_MHz": 0.28, "highest_NQR_line_MHz": 0.059}, "Al": {"Vzz_1e21_V_per_m2": 0.85, "asymmetry": 0.86, "Vzz_axis": "along b", "isotope": "27Al", "quadrupole_coupling_size_MHz": 3.01, "highest_NQR_line_MHz": 0.814}, "Th": {"Vzz_1e21_V_per_m2": -28.2, "asymmetry": 0.82, "isotope": "229Th", "quadrupole_coupling_size_MHz": 2121, "highest_NQR_line_MHz": 578}, "Te1": {"Vzz_1e21_V_per_m2": 15.4, "asymmetry": 0.42}, "Te2": {"Vzz_1e21_V_per_m2": 24.9, "asymmetry": 0.47}, "Te3": {"Vzz_1e21_V_per_m2": 14.5, "asymmetry": 0.25}}}, "structure": {"cell": {"a": 7.185, "b": 7.588, "c": 10.325, "beta": 110.26}, "sites": [["Cs", "2e", 0.229, 0.25, 0.0513], ["Al", "2e", 0.7813, 0.25, 0.669], ["Th", "2e", 0.2318, 0.25, 0.5546], ["Te", "2e", 0.5523, 0.25, 0.4136], ["Te", "2e", 0.59, 0.25, 0.8387], ["Te", "4f", 0.0297, 0.5135, 0.7065]], "relaxed_in": "r²SCAN+rVV10", "starting_structure": "a calculated one from the Alexandria database"}, "ground_state": {"method": "r²SCAN+rVV10", "program": "dft", "energy_above_hull_meV_per_atom": 17, "magnetic_order": "none"}, "notes_on_the_results": {"notes": ["By Löwdin's projections, Al's p orbital along the axis of Vzz holds 0.63 electrons, and the two across it 0.66 each on average. These counts move charge from anions to cations, so they compare only between sites with like neighbours, and to about 0.03 electron. In our tests an imbalance of under 0.2 electron followed the gradient poorly.", "Where the asymmetry is near 1, Vzz's sign and axis say little."]}, "run_times": {"this_property": ["r²SCAN+rVV10 single point with electric field gradients (14 atoms, 72 k-points): 21 s on 16 vCPUs (Intel Xeon).", "r²SCAN+rVV10 single point (14 atoms, 72 k-points): 29 s on 16 vCPUs (Intel Xeon).", "Together these used 13 vCPU-minutes."]}}